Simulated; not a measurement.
{"reaction": "ZnMe(OPh) → ZnMe + OPh", "what": "Loss of OPh from methyl(phenoxo)zinc as a radical, in the gas", "ligands": {"Me": "methyl", "OPh": "phenoxo"}, "about": "Each species is calculated as one uncharged molecule in vacuum, in its lowest form found, whatever its form in a real solid, liquid or vapour. Molecules are chosen to fill series, and some have never been made.", "series": ["Loss of X from ZnMeX as a radical, in the gas"], "method": {"program": "The DFT code, in Gaussian basis sets, with all electrons and scalar relativity (X2C).", "structures": "Shapes, conformers and spins were searched with the learned potential OrbMol-v2. The lowest few of each spin were then relaxed in PBE0-D3(BJ), which also gave the harmonic vibrations. That used x2c-TZVPPall on C and H, and the energies' basis on other atoms.", "energies": "Single points on those structures, each with a search for lower electronic states, in x2c-TZVPPall (quadruple zeta from K on) with added diffuse functions, and with no counterpoise correction. Open shells are unrestricted, and so is a singlet where that lowers it. Each species has the spin that is lowest in ωB97M-V, which is the main method. ωB97M(2) is a double hybrid.", "CCSD(T)": "On restricted Hartree–Fock orbitals, in x2c-TZVPPall, plus MP2's change on going to x2c-QZVPPall with added diffuse functions. Hf to Hg instead have cc-pwCVTZ-PP and cc-pwCVQZ-PP, with core potentials. The valence is correlated, with any shells just under it, and the rest is frozen. It isn't extrapolated to a complete basis.", "thermal_terms": "An ideal gas at 1 bar, of rigid rotors with PBE0-D3(BJ)'s unscaled harmonic vibrations. The entropy of modes under about 100 cm⁻¹ is damped by Grimme's formula. Only one conformer counts, so entropies and free energies of floppy molecules are rough. All the methods share these terms, and the spin–orbit shift.", "charges_and_bond_orders": "Intrinsic charges and spin populations come from the DFT code's own form of intrinsic atomic orbitals, and bond orders are Wiberg–Mayer indices in similar orbitals.", "spin_orbit_coupling": "Only degenerate radicals' first-order lowering is counted, from their PBE0 orbitals, or for a free atom from the DFT code's built-in PBE atom."}, "check_against_measurements": "This reaction counts as unchecked, as the check had too few cases like it. On 36 measured main-group bond enthalpies (nearly all to H, halogens or alkyls, and none of them to Ga or In), ωB97M-V is off by a mean of 10 kJ/mol (3.1%), and passes the marks that were set beforehand.", "check_of_the_search": "Of 139 random reactions that were searched again, with 2.5 times the effort and other random starts, 0 of 263 species and 2 of 32 saddles came out over 4 kJ/mol lower. The largest fall in a barrier was 41 kJ/mol (13%). The reaction enthalpies moved by a mean of 0.1 kJ/mol (0.04%). That leaves out 1 whose repeat hadn't ended.", "products_less_reactants": {"enthalpy_at_298_K_kJ_per_mol": {"ωB97M-V": 310.1, "PBE0-D3(BJ)": 297.6, "r²SCAN-D4": 296.3, "ωB97M(2)": 320.0, "CCSD(T)": 327.2}, "agreement": "The 5 values agree on its sign. They span 31 kJ/mol, or 10% of ωB97M-V's.", "its_parts_kJ_per_mol": {"ωB97M-V electronic energy": 320.8, "spin–orbit shift": 0.0, "PBE0-D3(BJ) zero-point energy": -10.7, "heating to 298 K": 0.0}, "PBE0-D3(BJ)_entropy_at_298_K_J_per_mol_K": 154, "ωB97M-V_Gibbs_energy_at_1_bar_kJ_per_mol": {"298 K": 264, "500 K": 230, "700 K": 196}, "D3(BJ)_dispersion's_part_of_PBE0's_value_kJ_per_mol": 6.7}, "the_broken_bond_in_PBE0-D3(BJ)": {"ligand": "OPh", "distances_Å": {"Zn–O": 1.783}, "bond_order": 0.35, "relaxed_force_constant_N_per_m": 311, "ligand's_intrinsic_charge_e": -0.78, "ligand's_Bader_charge_e": -0.69, "electronic_energy_to_part_the_unrelaxed_fragments_kJ_per_mol": 334, "their_relaxation_afterwards_kJ_per_mol": {"the rest": -6, "the ligand": -21}}, "ceilings_on_the_rate": {"method": "A rough ceiling, as no path was searched: the equilibrium constant, times the rate at which the two products would rejoin if every collision of hard spheres 5 Å across did so, and at most kT/h. A barrier to rejoining, a change of spin or the need to line up makes the real rate lower, perhaps by powers of ten. It's the forward rate alone, in the high-pressure limit, so a small molecule at a reactor's pressure can be far slower, and a surface far faster. The rates aren't checked against measurements, and an error of 10 kJ/mol changes one 8-fold at 300 °C. The methods share their entropies, whose error can be tenfold too, and isn't in the spread.", "200 °C": {"log10_of_the_rate_per_s": {"ωB97M-V": -16.1, "PBE0-D3(BJ)": -14.7, "r²SCAN-D4": -14.6, "ωB97M(2)": -17.2, "CCSD(T)": -18.0}, "spread_across_methods_in_powers_of_ten": 3.4, "in_ωB97M-V": {"set_by": "the products' parting", "ΔH_kJ_per_mol": 309, "log10_of_the_prefactor_of_exp(−ΔH/RT)_per_s": 17.9}}, "300 °C": {"log10_of_the_rate_per_s": {"ωB97M-V": -10.1, "PBE0-D3(BJ)": -9.0, "r²SCAN-D4": -8.8, "ωB97M(2)": -11.0, "CCSD(T)": -11.7}, "spread_across_methods_in_powers_of_ten": 2.8, "in_ωB97M-V": {"set_by": "the products' parting", "ΔH_kJ_per_mol": 308, "log10_of_the_prefactor_of_exp(−ΔH/RT)_per_s": 17.9}}, "400 °C": {"log10_of_the_rate_per_s": {"ωB97M-V": -5.9, "PBE0-D3(BJ)": -4.9, "r²SCAN-D4": -4.8, "ωB97M(2)": -6.6, "CCSD(T)": -7.2}, "spread_across_methods_in_powers_of_ten": 2.4, "in_ωB97M-V": {"set_by": "the products' parting", "ΔH_kJ_per_mol": 306, "log10_of_the_prefactor_of_exp(−ΔH/RT)_per_s": 17.9}}}, "species": [{"species": "ZnMe(OPh)", "name": "methyl(phenoxo)zinc", "formula": "C7H8OZn", "spin": "singlet", "starts_relaxed": {"by the learned potential": 32, "by DFT, until clearly higher": 2}, "in_PBE0-D3(BJ)": {"bonds_to_the_centre": [{"ligand": "Me", "count": 1, "distances_Å": {"Zn–C": 1.901}, "bond_order": 0.69, "relaxed_force_constant_N_per_m": 248, "ligand's_intrinsic_charge_e": -0.51}, {"ligand": "OPh", "count": 1, "distances_Å": {"Zn–O": 1.783}, "bond_order": 0.35, "relaxed_force_constant_N_per_m": 311, "ligand's_intrinsic_charge_e": -0.78}], "angles_degrees": {"C–Zn–O": [175]}, "centre's_charge_e": {"intrinsic": 1.28, "Bader": 1.01}, "dipole_moment_D": 2.47, "highest_filled_level_eV": -6.05, "orbital_gap_eV": 5.4, "zero_point_energy_kJ_per_mol": 341.6, "entropy_at_298_K_J_per_mol_K": 409, "strongest_harmonic_infrared_bands_[cm⁻¹,km/mol]": [[890, 91], [1318, 109], [1331, 248], [1534, 209], [1664, 146]], "atoms_Å": "Zn 0.000 0.000 0.000; C 0.244 0.028 -1.885; H 0.436 -0.979 -2.258; H -0.647 0.416 -2.382; H 1.092 0.661 -2.152; C -0.506 -0.607 3.983; C -0.631 -1.629 4.908; C -0.594 -2.959 4.511; C -0.429 -3.253 3.166; C -0.304 -2.236 2.233; C -0.341 -0.897 2.626; O -0.225 0.120 1.765; H -0.535 0.432 4.287; H -0.759 -1.381 5.955; H -0.692 -3.753 5.239; H -0.397 -4.285 2.835; H -0.176 -2.483 1.182"}}, {"species": "ZnMe", "name": "methylzinc", "formula": "CH3Zn", "spin": "doublet", "⟨S²⟩_in_ωB97M-V": 0.756, "starts_relaxed": {"by the learned potential": 16, "by DFT, until clearly higher": 3}, "in_PBE0-D3(BJ)": {"bonds_to_the_centre": [{"ligand": "Me", "count": 1, "distances_Å": {"Zn–C": 2.005}, "bond_order": 0.64, "relaxed_force_constant_N_per_m": 138, "ligand's_intrinsic_charge_e": -0.57}], "centre's_charge_e": {"intrinsic": 0.57, "Bader": 0.32}, "centre's_intrinsic_spin_population": 0.57, "dipole_moment_D": 0.25, "highest_filled_level_eV": -5.12, "orbital_gap_eV": 2.98, "zero_point_energy_kJ_per_mol": 89.6, "entropy_at_298_K_J_per_mol_K": 254, "strongest_harmonic_infrared_bands_[cm⁻¹,km/mol]": [[452, 9], [1099, 5], [1432, 8], [3048, 14], [3156, 14]], "atoms_Å": "Zn 0.000 0.000 0.000; C -0.576 1.167 -1.526; H -1.552 1.592 -1.293; H -0.636 0.559 -2.429; H 0.159 1.962 -1.656"}}, {"species": "OPh", "name": "phenoxyl radical", "formula": "C6H5O", "smiles": "[O]c1ccccc1", "spin": "doublet", "⟨S²⟩_in_ωB97M-V": 0.799}], "run_times": ["search over shapes, conformers and spins, with the learned potential OrbMol-v2, 3 runs (5 to 17 atoms): 18 to 66 s each on 4 vCPUs (AMD EPYC).", "PBE0-D3(BJ) relaxations and vibrations, in the DFT code (17 atoms): 229 s on 8 vCPUs (AMD EPYC).", "single points in four functionals, with PBE0's charges and bond orders, in the DFT code (17 atoms): 141 s on 8 vCPUs (AMD EPYC).", "PBE0-D3(BJ) relaxations and vibrations, in the DFT code, 2 runs (5 to 12 atoms): 45 to 124 s each on 4 vCPUs (AMD EPYC).", "single points in four functionals, with PBE0's charges and bond orders, in the DFT code, 2 runs (5 to 12 atoms): 32 to 112 s each on 4 vCPUs (AMD EPYC).", "CCSD(T) in a triple-zeta basis, and MP2 in a quadruple-zeta one, in the DFT code, 2 runs (12 to 17 atoms): 214 to 600 s each on 16 vCPUs (AMD EPYC).", "CCSD(T) in a triple-zeta basis, and MP2 in a quadruple-zeta one, in the DFT code (5 atoms): 20 s on 4 vCPUs (AMD EPYC).", "PBE0-D3(BJ) single points of the two unrelaxed fragments, in the DFT code (12 atoms): 13 s on 4 vCPUs (AMD EPYC)."]}